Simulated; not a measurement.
{"formula": "V2FeB2", "space_group": "Immm", "property": "optical response and colour of a metal", "method": {"name": "r²SCAN", "program": "dft", "known_error": "In our tests on 21 metals, its reflectance near 633 nm missed the measured one by 4 percentage points in the median, but by 19 to 28 in copper, TiN and AuAl₂, and in an earlier test by 38 in VN."}, "notes": ["The spectrum is that of independent particles, without local fields or spin–orbit coupling. The free electrons' damping isn't calculated, but taken as 0.1 eV. The transitions between bands are smeared by 0.1 eV, and their lifetimes, which would smooth peaks and dips, are left out.", "A reflectance is a flat surface's at normal incidence, and the colour is that of its mirror reflection in daylight. They and ε are means over polarisations. The film is free-standing and has that mean ε, and the sunlight is AM1.5G. The sphere is far smaller than the wavelength, and a value for a range is a mean over photon energy.", "These are the figures of the magnetic order that is given, and can change much with that order. The plasma energy and colour can be far off if the moments are false.", "The lowest plasmon is taken as the first energy at which ε₁ rises through zero with an ε₂ under 2, or under 5 if that zero is sharp. The strongest peak of energy loss can lie far higher. Over 8 eV ε₁ often grazes zero, so the plasmon can be many eV wide, and another zero could have counted. Its energy hasn't been tested against measurement.", "The remaining notes are on the crystal's structure and ground state.", "r²SCAN puts the magnetic metals Cr, Fe and Co too low in energy beside many of their compounds, so one that has been made can seem unstable, most of all where that element is among its competing phases.", "r²SCAN can give a metal moments that are too large, or that the real one lacks, and can choose the wrong order."], "structure": {"cell": {"a": 3.047, "b": 4.547, "c": 6.788}, "sites": [["V", "4i", 0, 0, 0.2909], ["Fe", "2b", 0, 0.5, 0.5], ["B", "4g", 0, 0.3099, 0]], "relaxed_in": "r²SCAN", "starting_structure": "a guess, made by putting other elements into a known structure and scaling its cell"}, "values": {"unscreened_plasma_energy_of_free_electrons_eV": 3.99, "least_unscreened_plasma_energy_over_polarisations_eV": 3.87, "polarisation_of_plasmon_and_onset": "none, as they are those of the mean ε", "lowest_plasmon_eV": 23.08, "interband_onset_eV": null, "reflectance_percent": {"450 nm": 50, "550 nm": 53, "633 nm": 55, "650 nm": 55}, "permittivity_at_633_nm": {"ε1": 1.3, "ε2": 23}, "interband_ε2": {"0.5 eV": 65, "0.75 eV": 50, "1 eV": 44, "1.25 eV": 33, "1.5 eV": 30, "2 eV": 22, "3 eV": 19, "5 eV": 10}, "colour_CIELAB": {"L*": 78, "a*": 1, "b*": 2, "C*": 3}, "sunlight_absorbed_by_an_opaque_piece_percent": 41, "daylight_through_a_10_nm_film_percent": 21, "width_of_hyperbolic_range_eV": 0.0, "absorption_of_a_small_sphere_in_water_um2_per_um3": {"400 to 700 nm": 12, "700 to 1350 nm": 4.4}, "mean_interband_ε2_from_800_to_2500_nm": 43}, "ground_state": {"method": "r²SCAN", "program": "dft", "energy_above_hull_meV_per_atom": 126, "magnetic_order": "ferromagnetic"}, "notes_on_the_results": {"notes": ["The free electrons' plasma energy is 3.99 eV (4.2 along a, 3.9 along b and 3.9 along c). The mean ε₁ first rises through zero at 1.26 eV, but with an ε₂ of 34 that is too damped to count as a plasmon. The lowest zero that is sharp, or has little loss, is the plasmon at 23.08 eV.", "The mean ε₂ of the transitions between bands is already over 1 at 0.3 eV, the lowest energy that is looked at, so no onset is given. A clear window, in which it stays under 1 just above the plasmon, is looked for only where the plasmon lies under 5 eV.", "At 633 nm, depending on the polarisation, it reflects 53% along a, 56% along b and 55% along c, a contrast of 3 points.", "The absorption of a small sphere of it in water has no strong, clear peak between 0.5 and 5 eV, but rises to 53 μm² per μm³ by 5 eV. The sphere's plasmon needs ε₁ near −3.5 and a small ε₂.", "From 2.60 eV to 3.49 eV, ε₁ is negative for one polarisation and positive for another, and that is the widest of several such stretches. But to count as hyperbolic it has to be larger in size than ε₂ in both, and no such range is 0.05 eV wide. Within that stretch it comes nearest at 3.33 eV, where ε is 0.37 + 22i along a, 1.5 + 19i along b and −1.3 + 16i along c.", "The remaining notes are on the crystal's structure and ground state.", "Another structure of this formula, one from Alexandria in space group P4/mbm, lies 75 meV per atom below the crystal."]}, "run_times": {"this_property": ["r²SCAN single point with independent-particle optics (5 atoms, 2,048 k-points, 1,024-point k-mesh for the optics, 58 bands, k·p interpolation between the k-points, spin-polarised): 73 s on 4 vCPUs (AMD EPYC)."]}}